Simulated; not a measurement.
{"formula": "BiIrS", "space_group": "P2_13", "property": "point defect", "of": {"defect": "Se on S's site"}, "method": {"name": "r²SCAN supercell at one k-point, searched from several starting structures in PBEsol, corrected for its size, and set against HSE06's band edges", "program": "VASP 6.6.1, with our DFT code for the band edges and the permittivity, and pydefect 0.10.1 for the correction", "known_error": "This sort of defect wasn't checked systematically, but donors' levels deeper than 0.1 eV were 0.4 eV from measured ones on average, and anion vacancies' 0.6 eV; formation energies were 0.5 eV off for Schottky and Frenkel pairs, nearly all in halides, and a like calculation of neutral oxygen vacancies was 0.8 eV off."}, "notes": ["An electron that might trap itself beside it wasn't sought. Only the nearest neighbours are listed, so longer bonds may be left out.", "The remaining notes are on the crystal's structure and ground state.", "Without spin–orbit coupling, the gap in r²SCAN of a compound of Pb, Bi or Po can be far wider than the real one, as it is in PbTe and Bi₂Te₃.", "With spin–orbit coupling a gap in r²SCAN is usually too narrow, so it needn't be nearer the real one than the gap without."], "structure": {"cell": {"a": 6.185}, "sites": [["Bi", "4a", 0.3711, 0.3711, 0.3711], ["Ir", "4a", 0.0217, 0.0217, 0.0217], ["S", "4a", 0.6175, 0.6175, 0.6175]], "relaxed_in": "r²SCAN", "starting_structure": "a calculated one from the Materials Project"}, "values": {"host_band_gap_eV": 1.4, "stable_charges": [0], "transition_levels": [], "formation_energy_with_fermi_level_at_valence_band_top_eV": {"0": 0.08}, "formation_energy_with_fermi_level_in_mid_gap_eV": 0.08, "growth_for_these_energies": {"favours_the_defect": "most", "chemical_potentials_from_elements_at_0_K_eV": {"Se": -0.72, "S": -0.79}, "in_equilibrium_with": ["solid BiIrSe from the Materials Project"]}}, "ground_state": {"method": "r²SCAN", "program": "our DFT code", "energy_above_hull_meV_per_atom": 0, "magnetic_order": "none"}, "notes_on_the_results": {"notes": ["Charges from +2 to −2 were calculated, in a supercell of 48 atoms whose images lie 10.7 Å apart. There, at one mean-value k-point, away from Γ, VASP relaxed 13 defect structures with PBEsol, and then, with r²SCAN, the best at each charge that the defect held. A relaxation stops, often at its first step in the second functional, once it is predicted to gain under 4 meV more in the first or 8 meV in the second, and that gain is counted. One that runs out of steps may have up to 50 meV left. The size correction (after Kumagai and Oba) uses a static permittivity of 26.", "Aligned by the mean electrostatic potential, HSE06's valence-band top lies 0.31 eV below r²SCAN's, and its conduction-band bottom 0.14 eV above r²SCAN's, whose gap is 0.94 eV with the supercell's settings. These values leave out spin–orbit coupling, which narrows the ground state's gap by 0.18 eV. Unless it is said below, a deep level stays put while those edges move, so its depth changes by that edge's shift.", "The defect is neutral at every Fermi level, with no level in the gap.", "At a charge of 0, it has 3 Ir at 2.52 Å and 1 Bi at 2.71 Å, where S had 3 Ir at 2.46 Å and 1 Bi at 2.64 Å."]}, "run_times": {"this_property": ["Our DFT code, r²SCAN single point (12 atoms, 54 k-points): 10 s on 4 vCPUs (AMD EPYC).", "Our DFT code, HSE06 single point with band energies (12 atoms, 54 k-points, bands at 4 k-points): 89 s on 16 vCPUs (AMD EPYC).", "Our DFT code, r²SCAN single point with band energies (12 atoms, 5×5×5 k-mesh, bands at 4 k-points): 10 s on 4 vCPUs (AMD EPYC).", "Our DFT code, r²SCAN DFPT Γ-point phonons, permittivity and Born charges with their ground state (12 atoms, 5×5×5 k-mesh, further k-points of its own for the field's response): 46 s on 16 vCPUs (AMD EPYC).", "pydefect, finite-size charge corrections, 12 runs: 2 to 3 s each on 4 vCPUs (Intel Xeon), summing to 26 s.", "Its runs, timed or not, include those on the perfect crystal, and any on an element, but not those behind its hull of competing phases."]}}